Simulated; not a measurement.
{"formula": "Cu5Cr2O10", "space_group": "P-1", "property": "magnetic ground state among collinear orders", "method": {"name": "r²SCAN", "program": "dft", "known_error": "On oxides and halides that come out as metals without a U in our tests, it told rightly whether a magnet has a net moment or is an antiferromagnet in 25 of 44, and gave moments to 32 of 38 that have no magnetic order. Its competing phases and elements may have used any of our builds. Put on one zero, their energies agreed within 0.13 meV per atom in nine of ten, but about one magnetic run in fifty ended in another state."}, "notes": ["The moments are spins alone, and a site's is that within a sphere whose radius is about 0.4 of its atom's shortest bond.", "A label such as Cu1 counts that element's sites, in the structure's order.", "r²SCAN binds monovalent Cu in oxides too weakly against divalent Cu and the metal, by about 0.1 eV for each Cu atom in our test against measurement. So it makes Cu₂O unstable against CuO and Cu, though the real one is stable.", "Without a U, r²SCAN can turn an insulating oxide or halide with moments into a metal.", "r²SCAN can give a metal moments that are too large, or that the real one lacks, and can choose the wrong order."], "caution": "Some of these results are doubtful; see the notes after them.", "values": {"magnetic_order": "ferromagnetic", "kind_of_order_is_decided_in_this_method": false, "net_moment_μB_per_formula_unit": 3.0, "magnetisation_T": 0.17, "site_moments_μB": {"Cu1": 0.51, "Cu2": 0.39, "Cu3": 0.52, "Cr": -0.19, "O1": 0.05, "O2": 0.05, "O3": 0.1, "O4": 0.3, "O5": 0.07}, "spin_polarisation_at_fermi_level_percent": -100, "whole_band_gap_of_the_insulating_spin_eV": 0.97, "list_of_orders": [{"order": "parallel spins", "energy_meV_per_magnetic_atom": 0}, {"order": "spins opposed in none of the Cu1–Cu3 pairs at 2.85 Å, none of the Cu3–Cu3 pairs at 2.90 Å, none at 2.96 Å, all of the Cr–Cu3 pairs at 3.06 Å, all of the Cu2–Cu2 pairs at 3.10 Å, none of the Cr–Cu2 pairs at 3.46 Å and all of the Cr–Cu3 pairs at 3.47 Å", "energy_meV_per_magnetic_atom": 1.5}, {"order": "spins opposed in none of the Cu1–Cu3 pairs at 2.85 Å, none of the Cu3–Cu3 pairs at 2.90 Å, all at 2.96 Å and all of the Cu2–Cu2 pairs at 3.10 Å (0.1 μB on Cr)", "energy_meV_per_magnetic_atom": 10.0}, {"order": "spins opposed in none of the Cu1–Cu3 pairs at 2.85 Å, all of the Cu3–Cu3 pairs at 2.90 Å, none at 2.96 Å, none of the Cr–Cu3 pairs at 3.06 Å, none of the Cu2–Cu2 pairs at 3.10 Å, all of the Cr–Cu2 pairs at 3.46 Å and all of the Cr–Cu3 pairs at 3.47 Å", "energy_meV_per_magnetic_atom": 14.1}]}, "structure": {"cell": {"a": 5.302, "b": 5.317, "c": 7.865, "alpha": 90.94, "beta": 98.05, "gamma": 111.22}, "sites": [["Cu", "1a", 0, 0, 0], ["Cu", "2i", 0.232, 0.1307, 0.6541], ["Cu", "2i", 0.4214, 0.7228, 0.9304], ["Cr", "2i", 0.1463, 0.4661, 0.2905], ["O", "2i", 0.0969, 0.2096, 0.4173], ["O", "2i", 0.1425, 0.4687, 0.7595], ["O", "2i", 0.2449, 0.3802, 0.1071], ["O", "2i", 0.3035, 0.0297, 0.8906], ["O", "2i", 0.3925, 0.7357, 0.3838]], "relaxed_in": "r²SCAN", "starting_structure": "a calculated one from the Open Quantum Materials Database"}, "ground_state": {"method": "r²SCAN", "program": "dft", "energy_above_hull_meV_per_atom": 49}, "notes_on_the_results": {"notes": ["By their coarse meshes of k-points, the list's energies can be several meV off.", "The polarisation is averaged over about 0.1 eV, and is negative since it favours the minority spin.", "The magnetic order is undecided, since the lowest states are too close to rank with confidence. One of them has opposed spins and no net moment, and the values are for another. The pairs that O bridges at over 140° are Cr–O–Cu at 3.46 Å (140°), all opposed.", "This is the lowest state found from 44 collinear starts. The list's distances and energies, per Cu, are from rougher runs with fewer k-points, on the structure relaxed from parallel spins. With the full k-points, and relaxed only where that promised a gain, the best other state lies 1.5 meV per Cu higher. The list leaves out further states, from +10.5 up.", "It is a half-metal, with its gap in the majority spin."]}}